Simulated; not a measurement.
{"defect": "Mo in place of Si", "place": "6.9 Å into the amorphous SiO₂ from interface 2, monolayer MoS₂ over amorphous SiO₂", "stack": "amorphous SiO₂ on monolayer MoS₂", "series": ["Mo on the Si site of amorphous SiO₂ in a stack of amorphous SiO₂ on monolayer MoS₂, by its depth at interface 2, monolayer MoS₂ over amorphous SiO₂"], "model": "The clean cell has 183 atoms and is 12.7 × 11.0 Å in the plane. It repeats 6 Å of monolayer MoS₂ and 16 Å of amorphous SiO₂, with no vacuum. The periodic stack alternates unstrained monolayer MoS₂ with amorphous SiO₂, whose outermost O atoms are 14 Å apart, across van der Waals gaps. The oxide's faces have 2.9 hydroxyl groups per nm². The oxide was melted and quenched alone, between flat walls, on the learned potential NEP89, and then annealed on the learned potential PET-MAD, while a restraint kept the film from polarising along the normal. This one was chosen from 8 that r²SCAN+rVV10 relaxed, by their energies, gaps, built-in fields and odd coordinations. r²SCAN+rVV10 aged it by keeping whichever of 84 local disturbances lowered it, and relaxed its atoms and its period. It is one model of many possible local structures.", "method": "Plane-wave PAW DFT in our DFT code, with waves that fade out about a cutoff of 510 eV and end at 561, the one k-point (¼, ¼, ¼) and 0.01 eV of Gaussian smearing. The meta-GGA r²SCAN and the screened hybrid HSE06 each relaxed all the atoms, at a fixed lattice. In this stack r²SCAN has rVV10 and HSE06 has D3(BJ), and the others have no dispersion. In the model that corrects for periodic images, the sheet has its bulk crystal's permittivities over one layer's spacing, and a further 0.6 Å of vacuum, with smoothed edges, parts it from the insulator on each side. That width was fitted to the far atoms' potentials in 58 charged states of such stacks with glasses, and in five with h-BN. The learned potential PET-MAD, which knows no charge, relaxed 48 starts near this site and proposed 15 forms. Rough neutral single points, and then the relaxed states' orbitals, suggested which charges could be stable with the Fermi level between about -1.6 and 3.7 eV on HSE06's scale below. No charge past ±4 was tried, nor past ±2 in a cell that differs from the clean one only by an O atom or an added H. r²SCAN relaxed the likeliest forms, and some that were built by rule, with the charge +2, +1, 0, −1 or −2. In each charge that it held, it also relaxed any new form among the lowest two that another learned potential found from those forms and 32 or more distortions. That search had two rounds, whose starts and forms are counted together, repeats included. The second had more and other distortions, and handed up to twice as many forms to r²SCAN. HSE06 relaxed the lowest of them and further starts, with the charge +2, +1, 0, −1 or −2. Each charge's lowest state was then solved again, in every functional, with a free spin and a search for lower electronic states. A charge counts only if it stays at the defect. Its periodic images are removed by this study's own solution of Komsa and Pasquarello's model, with a Gaussian charge and a fitted dipole between layers of calculated permittivity, lined up at the far atoms. As a check, HSE06 relaxed each state again in a cell of twice the area, without that search. A layer's band edges are calculated apart, in the same functional on a k-mesh, and lined up by the potential at its inner atoms. They are the bulk material's, and lack a thin layer's confinement, though a monolayer's are those of the lone sheet. A crystal's have r²SCAN's shift from spin–orbit coupling, which nothing else has, and a glass's lie in the tails of its bands. No energy has vibrations or temperature.", "known_errors": "Against 10 measured levels of dangling bonds at Si and SiC under SiO₂, HSE06 was 0.58 eV off on average (28% of the gap). That failed our check, as it did no better between like cases than predicting no change. On Si its +1/0 levels were on average 0.31 eV too low (28%), and its 0/−1 levels 0.13 eV too high (12%). On SiC those of a C adatom over a second-layer C, which may not be the measured centre, were 2.01 eV too high (62%). Against 46 measured levels of main-group defects in bulk crystals, placed in the middle of such stacks' channels, HSE06 gave a value for 43, and was 0.13 eV off on average (7% of the gap). That missed our marks, but beat predicting no change between like cases. Against 24 measured levels of transition metals placed likewise, HSE06 was 0.18 eV off on average (13% of the gap). That passed our check. Against 9 measured levels in insulators, which are less surely assigned, HSE06 gave a value for 7, and was 0.54 eV off on average (8% of the insulator's calculated gap), mostly too low. That missed our marks, but beat predicting no change between like cases. Against 36 measured valence offsets at insulators, HSE06 was 0.73 eV off on average (36% of their size), mostly too low. That missed our marks, but beat predicting no change between like cases. HSE06's isotropic hyperfine couplings were a median of 22% from 9 measured ones. That missed our marks, but beat predicting no change between like cases. This stack's HSE06 barrier for holes from MoS₂ into amorphous SiO₂, as a mean over its interfaces, is 1.17 eV (30%) under one laboratory's measurement. A 4×4 k-mesh moved r²SCAN's formation energies of seven defects by up to 0.03 eV (about 1%) in a stack on Si that is 12 Å wide, and a Si vacancy's by 0.18 eV (about 5%) in one of 11 Å. The search for forms had one round unless the method says two, and it can miss a lower one, above all in a glass. After one round, a harder search put some charge over 0.1 eV lower in r²SCAN in 18 of 70 random defects, by 0.55 eV on average (19% of those formation energies) and up to 1.3. After two, a third round did so in 8 of 50 others, by 0.47 eV on average (23% of those formation energies) and up to 1.0. A state with fewer than two unpaired electrons had our DFT code's light search for lower electronic states, and its standard one lowered none of 180 such states. In 139 defects, VASP's r²SCAN levels on the same structures differed by 0.02 eV on average (0.8% of the first layer's HSE06 gap).", "notes": ["In HSE06 these atoms have left their sites in the clean stack, by up to 2.5 Å: in charge −1, O122. The energies and levels of such a charge include that rearrangement.", "The defect may have further levels in its own layer's wider gap, since a charge whose orbital lies in the bands of monolayer MoS₂ can't be kept on it here.", "At a level outside the gap of monolayer MoS₂, one of the two charges would in time give its carrier to those bands. It stays at the defect here, since this thin cell's gap is wider or its own atoms hold it."], "conventions": "Edges, levels and orbitals count from each functional's own valence edge of monolayer MoS₂, where that layer comes nearest to the defect. A formation energy has the Fermi level there, and exchanges atoms with bcc Mo and Si. A solid element has its r²SCAN structure, a dense k-mesh, and no spin unless it's Cr, Mn, Fe, Co or Ni. A hybrid's energy for a metal is a doubtful zero, as the program often warned there of an unstable state, and its search lowered Co and Ni by 0.1 to 0.3 eV an atom. Atoms keep their numbers in the clean stack. The near atoms' places count from the defect's centre, with z across the layers. Each is at its periodic image nearest that, so a bond may cross the cell's edge. An IAO charge is an atom's charge in our DFT code's intrinsic atomic orbitals. A distortion leaves out any shift of the whole sheet against the film.", "the_site_in_the_clean_stack_in_HSE06": {"atoms": [{"atom": "Si66", "bonds_angstrom": ["O 1.611", "O 1.611", "O 1.612", "O 1.625"], "bond_angles_degrees": [102.9, 105.2, 108.0, 110.8, 112.2, 117.9], "iao_charge": 1.84}]}, "band_edges_eV": {"HSE06": {"monolayer MoS₂": {"valence": 0.0, "conduction": 2.12}, "amorphous SiO₂": {"valence": -2.74, "conduction": 4.73}}, "HISS": {"monolayer MoS₂": {"valence": 0.0, "conduction": 2.14}, "amorphous SiO₂": {"valence": -3.37, "conduction": 5.17}}, "TASK": {"monolayer MoS₂": {"valence": 0.0, "conduction": 1.76}, "amorphous SiO₂": {"valence": -2.36, "conduction": 6.14}}, "r²SCAN": {"monolayer MoS₂": {"valence": 0.0, "conduction": 1.73}, "amorphous SiO₂": {"valence": -2.11, "conduction": 4.13}}}, "lowest held charges as the Fermi level rises through the gap of monolayer MoS₂": {"HSE06": ["+1", "0"], "HISS": ["+1", "0"], "TASK": ["+1", "0"], "r²SCAN": ["+1", "0"]}, "charge_transition_levels": [{"charges": "+1/0", "eV": {"HSE06": 0.53, "HISS": 0.34, "TASK": 0.38, "r²SCAN": 0.48}, "against monolayer MoS₂": {"in the gap": ["HSE06", "HISS", "TASK", "r²SCAN"]}, "in_HSE06": {"both_charges_can_be_the_lowest": true, "mass_weighted_distortion_angstrom_root_u": 3.0, "from the edges of monolayer MoS₂, eV": {"over_valence": 0.53, "under_conduction": 1.59}, "from the edges of amorphous SiO₂, eV": {"over_valence": 3.27, "under_conduction": 4.2}, "at the fixed atoms of charge +1": {"vertical_level_eV": 1.71, "relaxation_energy_eV": 1.18}, "at the fixed atoms of charge 0": {"vertical_level_eV": -0.11}, "eV in a cell of twice the area": 0.52}}, {"charges": "0/−1", "eV": {"HSE06": 3.51, "HISS": 4.09, "TASK": 3.4, "r²SCAN": 3.06}, "against monolayer MoS₂": {"over the conduction edge": ["HSE06", "HISS", "TASK", "r²SCAN"]}, "in_HSE06": {"both_charges_can_be_the_lowest": true, "note": "The two charges differ in their bonds, so the distortion and any relaxation energy include that rebonding, which may have a barrier.", "from the edges of monolayer MoS₂, eV": {"over_valence": 3.51, "under_conduction": -1.39}, "from the edges of amorphous SiO₂, eV": {"over_valence": 6.25, "under_conduction": 1.22}, "at the fixed atoms of charge −1": {"vertical_level_eV": 0.5, "relaxation_energy_eV": 3.01}, "eV in a cell of twice the area": 3.47}}], "U = E(q+1) + E(q−1) − 2E(q), in eV, by q": {"0": {"HSE06": 2.98, "HISS": 3.76, "TASK": 3.02, "r²SCAN": 2.58}}, "charge_states": [{"charge": "+1", "formation_energy_eV": {"HSE06": 4.59, "HISS": 4.33, "r²SCAN": 4.41}, "in_HSE06": {"net_spin_moment_mu_B": 1, "atoms": [{"atom": "Mo184", "bonds_angstrom": {"O167": 1.797, "O102": 1.815, "O122": 1.817, "O145": 1.817}, "bond_angles_degrees": [95.3, 97.4, 101.1, 106.5, 125.8, 134.1], "iao_charge": 1.82}], "new_bonds_angstrom": {"O102–Mo184": 1.81, "O122–Mo184": 1.82, "O145–Mo184": 1.82, "O167–Mo184": 1.8}, "largest_move_of_a_host_atom_angstrom": {"within 5 Å": 0.46, "beyond": 0.51}, "hirshfeld_spins": {"Mo184": 0.77}, "hyperfine_couplings_MHz": [{"atom": "Mo184", "isotope": "Mo-95", "isotropic": -104.0, "principal_values": [-153.5, -97.1, -61.3]}, {"atom": "O167", "isotope": "O-17", "isotropic": -4.0, "principal_values": [-28.3, 6.5, 9.7]}, {"atom": "O122", "isotope": "O-17", "isotropic": -0.8, "principal_values": [-19.2, 7.3, 9.5]}, {"atom": "O145", "isotope": "O-17", "isotropic": 0.8, "principal_values": [-18.4, 8.6, 12.2]}], "localised_orbitals": [{"eV": -1.87, "spin": "up", "filling": 1.0, "share_on_the_near_atoms": 0.97, "largest_shares": {"Mo184": 0.56, "O167": 0.11, "O145": 0.09, "O122": 0.08}}, {"eV": 0.77, "spin": "up", "filling": 0.0, "share_on_the_near_atoms": 0.99, "largest_shares": {"Mo184": 0.59, "O145": 0.1, "O167": 0.1}}, {"eV": 1.12, "spin": "down", "filling": 0.0, "share_on_the_near_atoms": 0.99, "largest_shares": {"Mo184": 0.6, "O145": 0.1, "O167": 0.09}}, {"eV": 1.29, "spin": "down", "filling": 0.0, "share_on_the_near_atoms": 0.98, "largest_shares": {"Mo184": 0.65}}], "included_correction_for_periodic_images_eV": 0.27, "near_atoms_angstrom": {"Mo184": [-0.03, 0.0, -0.11], "O122": [0.18, -1.01, 1.39], "O102": [-0.92, 1.5, 0.41], "O145": [1.54, -0.31, -0.96], "O167": [-1.07, -0.41, -1.52], "Si63": [-1.09, -1.26, 2.45], "O108": [-2.37, -1.15, 1.43], "Si64": [2.04, -0.03, -2.52], "Si76": [-0.76, -0.79, -3.09], "Si62": [-0.88, 3.04, 1.05], "O138": [0.68, -0.13, -3.36], "O131": [0.39, 2.92, 1.99], "O125": [-0.88, -0.1, 3.49], "O146": [-2.98, -2.13, -1.0], "O120": [2.6, 1.47, -2.53], "Si54": [-3.09, -2.37, 0.6], "O119": [-0.78, -2.4, -3.17]}}, "change of HSE06's formation energy in a cell of twice the area, eV": 0.0, "higher_forms_without_the_electronic_search": {"r²SCAN": [{"eV_higher": 0.1, "net_spin_moment_mu_B": 1, "new_bonds_angstrom": {"O102–Mo184": 1.82, "O122–Mo184": 1.84, "O145–Mo184": 1.84, "O167–Mo184": 1.82}}]}}, {"charge": "0", "formation_energy_eV": {"HSE06": 5.12, "HISS": 4.67, "r²SCAN": 4.89}, "in_HSE06": {"net_spin_moment_mu_B": 2, "atoms": [{"atom": "Mo184", "bonds_angstrom": {"O122": 1.87, "O167": 1.888, "O145": 1.89, "O102": 1.902}, "bond_angles_degrees": [87.3, 95.5, 104.8, 116.9, 118.9, 130.4], "iao_charge": 1.64}], "new_bonds_angstrom": {"O102–Mo184": 1.9, "O122–Mo184": 1.87, "O145–Mo184": 1.89, "O167–Mo184": 1.89}, "largest_move_of_a_host_atom_angstrom": {"within 5 Å": 0.49, "beyond": 0.43}, "hirshfeld_spins": {"Mo184": 1.59}, "hyperfine_couplings_MHz": [{"atom": "Mo184", "isotope": "Mo-95", "isotropic": 25.6, "principal_values": [2.4, 26.4, 48.2]}, {"atom": "O145", "isotope": "O-17", "isotropic": -3.5, "principal_values": [-14.2, -0.4, 4.0]}, {"atom": "Si76", "isotope": "Si-29", "isotropic": -9.1, "principal_values": [-11.2, -8.4, -7.6]}, {"atom": "O167", "isotope": "O-17", "isotropic": -3.2, "principal_values": [-9.0, -7.4, 6.7]}], "localised_orbitals": [{"eV": 0.08, "spin": "up", "filling": 1.0, "share_on_the_near_atoms": 0.99, "largest_shares": {"Mo184": 0.6, "O167": 0.12, "O122": 0.09}}, {"eV": 0.31, "spin": "up", "filling": 1.0, "share_on_the_near_atoms": 0.99, "largest_shares": {"Mo184": 0.61, "O167": 0.11, "O145": 0.1}}], "included_correction_for_periodic_images_eV": 0.0, "near_atoms_angstrom": {"Mo184": [0.0, 0.0, 0.0], "O122": [0.08, -1.23, 1.4], "O167": [-1.11, -0.38, -1.48], "O145": [1.62, -0.23, -0.94], "O102": [-1.05, 1.56, 0.28], "Si63": [-1.15, -1.32, 2.46], "O108": [-2.5, -1.18, 1.53], "Si76": [-0.77, -0.74, -2.99], "Si64": [2.01, 0.0, -2.49], "Si62": [-0.93, 2.99, 1.0], "O138": [0.67, -0.1, -3.37], "O131": [0.37, 2.87, 1.95], "O125": [-0.9, -0.13, 3.49], "O146": [-3.04, -2.13, -0.95], "O120": [2.61, 1.5, -2.61], "Si54": [-3.15, -2.38, 0.64], "O119": [-0.79, -2.37, -3.17]}}, "change of HSE06's formation energy in a cell of twice the area, eV": -0.01, "higher_forms_without_the_electronic_search": {"r²SCAN": [{"eV_higher": 0.38, "net_spin_moment_mu_B": 0, "new_bonds_angstrom": {"O102–Mo184": 1.9, "O122–Mo184": 1.87, "O145–Mo184": 1.87, "O167–Mo184": 1.86}}, {"eV_higher": 0.86, "net_spin_moment_mu_B": 0, "new_bonds_angstrom": {"O102–Mo184": 1.88, "O122–Mo184": 1.89, "O145–Mo184": 1.9, "O167–Mo184": 1.88}}, {"eV_higher": 1.46, "net_spin_moment_mu_B": 0, "new_bonds_angstrom": {"Si63–Mo184": 2.53, "O102–Mo184": 1.86, "O122–Mo184": 1.7, "O145–Mo184": 1.9, "O167–Mo184": 1.98}, "broken_bonds_angstrom": {"Si63–O122": 2.83}}]}}, {"charge": "−1", "formation_energy_eV": {"HSE06": 8.63, "HISS": 8.77, "r²SCAN": 7.94}, "in_HSE06": {"net_spin_moment_mu_B": 1, "atoms": [{"atom": "Mo184", "bonds_angstrom": {"O122": 1.672, "O167": 1.99, "O102": 1.995, "O145": 2.022, "Si63": 2.481}, "iao_charge": 1.35}, {"atom": "Si63", "bonds_angstrom": {"O125": 1.621, "O110": 1.637, "O108": 1.661, "Mo184": 2.481}, "bond_angles_degrees": [102.6, 102.7, 103.2, 108.8, 113.5, 126.2], "iao_charge": 1.35, "iao_charge_in_the_clean_stack": 1.83}, {"atom": "O122", "bonds_angstrom": {"Mo184": 1.672}, "iao_charge": -0.49, "iao_charge_in_the_clean_stack": -0.92}], "new_bonds_angstrom": {"Si63–Mo184": 2.48, "O102–Mo184": 2.0, "O122–Mo184": 1.67, "O145–Mo184": 2.02, "O167–Mo184": 1.99}, "broken_bonds_angstrom": {"Si63–O122": 3.14}, "largest_move_of_a_host_atom_angstrom": {"within 5 Å": 2.56, "beyond": 0.73}, "hirshfeld_spins": {"Mo184": 0.85}, "hyperfine_couplings_MHz": [{"atom": "Mo184", "isotope": "Mo-95", "isotropic": 21.3, "principal_values": [-15.9, -4.2, 83.8]}, {"atom": "Si63", "isotope": "Si-29", "isotropic": 57.2, "principal_values": [53.7, 56.9, 61.1]}, {"atom": "O102", "isotope": "O-17", "isotropic": -4.3, "principal_values": [-31.9, 9.3, 9.6]}, {"atom": "O145", "isotope": "O-17", "isotropic": -1.2, "principal_values": [-22.5, 9.1, 9.8]}], "localised_orbitals": [{"eV": -0.2, "spin": "down", "filling": 1.0, "share_on_the_near_atoms": 0.92, "largest_shares": {"Mo184": 0.3, "Si63": 0.29, "O108": 0.08, "O110": 0.06}}, {"eV": 1.34, "spin": "up", "filling": 1.0, "share_on_the_near_atoms": 0.98, "largest_shares": {"Mo184": 0.62, "O102": 0.14, "O145": 0.12}}], "included_correction_for_periodic_images_eV": 0.25, "near_atoms_angstrom": {"Mo184": [0.29, 0.27, 0.12], "O167": [-0.92, -0.11, -1.41], "O102": [-1.16, 1.54, 0.62], "O145": [1.59, -0.81, -0.99], "O122": [1.54, 0.94, 1.01], "Si63": [-0.85, -0.85, 2.02], "O108": [-2.41, -0.99, 1.47], "Si76": [-0.7, -0.68, -2.87], "Si64": [2.03, -0.25, -2.41], "O125": [-0.71, 0.09, 3.33], "Si62": [-1.1, 3.04, 1.13], "O138": [0.76, -0.22, -3.41], "O110": [-0.52, -2.34, 2.6], "O120": [2.56, 1.32, -2.35], "O146": [-3.03, -1.92, -1.04], "Si54": [-3.03, -2.17, 0.57], "O131": [0.16, 3.2, 2.11], "O119": [-0.81, -2.33, -2.98]}}, "change of HSE06's formation energy in a cell of twice the area, eV": -0.05}], "to_add_to_HSE06's_formation_energies_eV": {"with Mo from monolayer MoS₂ that is in equilibrium with the element S": 2.9, "with Si from amorphous SiO₂ that is in equilibrium with the element O": -8.59}, "charges_tried_and_not_held": {"HSE06": {"+2": "a hole lay in the stack's own filled states, wholly or in part", "−2": "an electron lay in the stack's own empty states, wholly or in part"}, "r²SCAN": {"+2": "a hole lay in the stack's own filled states, wholly or in part", "−2": "an electron lay in the stack's own empty states, wholly or in part"}}, "agreement_of_the_functionals": {"formation_energies_of_one_sign": "3 of 3"}, "run_times": ["r²SCAN relaxation in our DFT code (183 atoms): 63 s on 16 vCPUs (AMD EPYC).", "search of the defect's forms with the learned potential PET-MAD, 2 runs (183 atoms): 119 to 171 s each on 16 vCPUs (Intel Xeon).", "r²SCAN single point with a search for lower states in our DFT code (183 atoms): 199 s on 16 vCPUs (AMD EPYC).", "r²SCAN rough single points on the proposed forms in our DFT code, 4 runs (183 atoms): 80 to 125 s each on 16 vCPUs (AMD EPYC 9755).", "r²SCAN relaxation in our DFT code, 21 runs (183 atoms): 15 to 29 s each on one H100.", "relaxations with a learned potential, and not DFT, 5 runs (183 atoms): 8 to 16 s each on one shared H100.", "r²SCAN single point with a search for lower states in our DFT code, 3 runs (183 atoms): 15 to 17 s each on one H100.", "HSE06 relaxation in our DFT code (183 atoms): 453 s on 16 vCPUs (AMD EPYC).", "HSE06 single point with a search for lower states in our DFT code (183 atoms): 909 s on 16 vCPUs (AMD EPYC).", "HSE06 relaxation in our DFT code, 8 runs (183 to 366 atoms): 23 to 100 s each on one H100.", "HSE06 single point with a search for lower states in our DFT code, 6 runs (183 atoms): 42 to 132 s each on one H100.", "HISS single point with a search for lower states in our DFT code, 3 runs (183 atoms): 59 to 89 s each on one H100.", "HISS single point with a search for lower states in our DFT code (183 atoms): 1,029 s on 16 vCPUs (AMD EPYC).", "TASK single point with a search for lower states in our DFT code, 3 runs (183 atoms): 15 to 18 s each on one H100.", "TASK single point with a search for lower states in our DFT code (183 atoms): 193 s on 16 vCPUs (AMD EPYC).", "HSE06 relaxation in our DFT code (366 atoms): 61 s on one H200."]}